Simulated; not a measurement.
{"material": "Ba₀.₅Sr₀.₅Hf₀.₂₅Ti₀.₇₅O₃/NaNbO₃ on NaNbO₃(001)", "family": "junctions of perovskite oxides", "design": {"substrate": "NaNbO3", "face": "001", "first": "Ba0.5Sr0.5Hf0.25Ti0.75O3", "second": "NaNbO3"}, "junction": "Ba₀.₅Sr₀.₅Hf₀.₂₅Ti₀.₇₅O₃/NaNbO₃ on NaNbO₃(001)", "structure": "perovskite", "substrate": "NaNbO₃", "face": "(001)", "method": {"program": "dft", "version": "0.2.0 for most permittivities and relaxations of superlattices", "settings": "PAW at 520 eV. Each layer is relaxed in r²SCAN as a strained bulk crystal. Its band edges are those of a dielectric-dependent hybrid, which is PBE0 with its share of exact exchange set once to the inverse of the layer's electronic permittivity in r²SCAN. r²SCAN adds the shifts from a finer k-mesh and from spin–orbit coupling. The potentials at the atoms of an r²SCAN superlattice line up the two layers, whose middles are held while the interfaces relax, and the barriers are the mean of its two interfaces'."}, "check_against_measurements": {"summary": "The barrier for holes was compared with five measured junctions (Schafranek et al., 2011; Treske et al., 2015; Baniecki et al., 2017; Kim et al., 2019; Hoffmann et al., 2026), which are too few for a verdict. Two of the five are photoemission values that their authors think 0.3 and 0.4 eV too small, and two more junctions were left out since laboratories disagree. Its mean error was 0.58 eV in a value, more than the measured values' mean size of 0.34 eV, and 0.43 eV in a change between two junctions, which beats predicting no change (0.73 eV) only through one of the five. Two barriers calculated as 1.1 eV were measured as 0.16 and 0.30 eV, and one calculated as −0.54 eV as 0.15 eV. HSE06, which hadn't been chosen beforehand, did better on the same five, with 0.37 eV in a value and 0.16 eV in a change. The barrier for electrons did worse than predicting no change, with a mean error of 1.2 eV on six junctions, whose values were derived from valence offsets and gaps, or from tunnelling fits that their authors call underestimates (Kim et al., 2017 and 2019; Cho et al., 2021). Alloys and the gaps are unchecked.", "properties": {"barrier for holes": {"bar": "missed, with too few cases, an error in a change of 0.43 eV, against a bar of 0.35 and 0.73 for predicting no change, and an error in a value of 0.58 eV, against a bar of 0.17", "least_change_taken_as_resolved": "0.75 eV"}}, "failed": {"barrier for electrons": "an error in a change of 0.83 eV, against a bar of 0.13 and 0.27 for predicting no change"}}, "warnings": "An alloy is one small ordered cell, the interfaces are undoped, and the atoms don't vibrate. Whether a layer could be grown, or would relax its strain, separate or take another structure, is untested. Each bulk layer keeps a centre of inversion, so a ferroelectric is calculated unpolarised. The superlattice's free planes can polarise. In five junctions with a titanate, barring their moves in the plane changed the r²SCAN line-up by up to 0.05 eV. Relaxed in the DFT code's r²SCAN, eleven alloys' lattice constants lay from 0.1% below to 0.8% above the interpolated ones, so an alloy's strains can be out by that much. Two B cations in equal amounts are in rock-salt order, whose gap may be far from a random alloy's. The layers share an AO plane at one interface and a BO₂ plane at the other, and the barriers are the mean of the two. Those planes leave no charge even where the cations' valences differ, so any electron gas is left out.", "definitions": "The barrier for electrons is the second layer's conduction edge less the first's, and that for holes is the first's valence edge less the second's. Of the four methods, the last is the result, and the only one that the check against measurements speaks of. The substrate only sets the lattice in the plane. Strain is positive under tension, against a lattice that in an alloy is interpolated linearly between calculated ones.", "barriers_from_the_first_layer_into_the_second_eV": {"r²SCAN": {"electrons": -0.15, "holes": 0.26}, "HSE06": {"electrons": -0.302, "holes": 0.236}, "dielectric-dependent hybrid": {"electrons": -0.275, "holes": 0.193}, "that hybrid with spin–orbit coupling": {"electrons": -0.294, "holes": 0.193}}, "calculated_alignment": "staggered (type II)", "layers": [{"material": "Ba₀.₅Sr₀.₅Hf₀.₂₅Ti₀.₇₅O₃", "is_an_ordered_model_of_an_alloy": true, "strains_along_the_cell_vectors_in_the_plane_percent": [-2.8, -2.8], "principal_strains_in_the_plane_percent": [-2.8, -2.8], "strain_along_the_growth_percent": 2.36, "mean_bonds_A": {"Hf–O": 2.05, "Ti–O": 1.962}, "mean_B_O_B_angles_degrees": {"in the plane": 170.1, "across the plane": 180.0}, "electronic_permittivity_r2scan": 5.33, "share_of_exact_exchange": 0.187, "orbitals_of_the_edges_r2scan": {"valence": {"O 2p": 0.998}, "conduction": {"Ti 3d": 0.998}}, "gap_eV": {"r²SCAN": 2.382, "HSE06": 3.467, "dielectric-dependent hybrid": 3.633, "that hybrid with spin–orbit coupling": 3.631}, "structure_before_relaxing_A": {"symbols": ["O", "O", "O", "O", "O", "O", "O", "O", "O", "O", "O", "O", "Hf", "Ti", "Ti", "Ti", "Ba", "Sr", "Ba", "Sr"], "cell": [[5.492, 0.0, 0.0], [0.0, 5.492, 0.0], [0.0, 0.0, 8.128153]], "positions": [[1.2357, 1.5103, -0.203186], [3.9817, 1.2357, 0.203186], [1.5103, 4.2563, -0.203186], [4.2563, 3.9817, 0.203186], [0.274624, 0.0, 2.032038], [2.471376, 2.746, 2.032038], [1.2357, 1.5103, 4.267263], [3.9817, 1.2357, 3.86089], [1.5103, 4.2563, 4.267263], [4.2563, 3.9817, 3.86089], [-0.274624, 0.0, 6.096115], [3.020624, 2.746, 6.096115], [0.0, 0.0, 0.0], [2.746, 2.746, 0.0], [0.0, 0.0, 4.064077], [2.746, 2.746, 4.064077], [2.746, 0.0, 2.032038], [0.0, 2.746, 2.032038], [2.746, 0.0, 6.096115], [0.0, 2.746, 6.096115]]}, "structure_after_relaxing_A": {"symbols": ["O", "O", "O", "O", "O", "O", "O", "O", "O", "O", "O", "O", "Hf", "Ti", "Ti", "Ti", "Ba", "Sr", "Ba", "Sr"], "cell": [[5.492, 0.0, 0.0], [0.0, 5.492, 0.0], [0.000148, 0.000151, 8.179727]], "positions": [[1.188752, 1.641812, 8.179789], [3.884762, 1.226675, 4.6e-05], [1.607386, 4.265476, 8.179681], [4.303396, 3.850339, -6.2e-05], [3.7e-05, -4.4e-05, 2.101988], [2.746045, 2.746118, 2.076066], [1.381833, 1.362466, 4.089837], [4.173198, 1.425136, 4.089864], [1.318949, 4.067015, 4.089863], [4.110315, 4.129685, 4.08989], [5.49211, 0.000195, 6.077739], [2.746103, 2.746033, 6.103661], [-0.0, -0.0, -0.0], [2.746, 2.746, -0.0], [7.4e-05, 7.6e-05, 4.089863], [2.746074, 2.746076, 4.089863], [2.746035, 6.6e-05, 2.103946], [8.3e-05, 2.746047, 2.114495], [2.746113, 8.5e-05, 6.075781], [6.4e-05, 2.746104, 6.065232]]}}, {"material": "NaNbO₃", "is_an_ordered_model_of_an_alloy": false, "strains_along_the_cell_vectors_in_the_plane_percent": [0.0, 0.0], "principal_strains_in_the_plane_percent": [0.0, 0.0], "strain_along_the_growth_percent": 0.15, "mean_bonds_A": {"Nb–O": 1.984}, "mean_B_O_B_angles_degrees": {"in the plane": 156.2, "across the plane": 157.5}, "electronic_permittivity_r2scan": 5.57, "share_of_exact_exchange": 0.18, "orbitals_of_the_edges_r2scan": {"valence": {"O 2p": 0.995}, "conduction": {"O 2p": 0.02, "Nb 4d": 0.98}}, "gap_eV": {"r²SCAN": 2.491, "HSE06": 3.401, "dielectric-dependent hybrid": 3.551, "that hybrid with spin–orbit coupling": 3.531}, "structure_before_relaxing_A": {"symbols": ["O", "O", "O", "O", "O", "O", "O", "O", "O", "O", "O", "O", "Nb", "Nb", "Nb", "Nb", "Na", "Na", "Na", "Na"], "cell": [[5.492, 0.0, 0.0], [0.0, 5.492, 0.0], [0.0, 0.0, 7.767]], "positions": [[1.2357, 1.5103, -0.194172], [3.9817, 1.2357, 0.194172], [1.5103, 4.2563, -0.194172], [4.2563, 3.9817, 0.194172], [0.274605, 0.0, 1.94175], [2.471395, 2.746, 1.94175], [1.2357, 1.5103, 4.077672], [3.9817, 1.2357, 3.689328], [1.5103, 4.2563, 4.077672], [4.2563, 3.9817, 3.689328], [-0.274605, 0.0, 5.82525], [3.020605, 2.746, 5.82525], [0.0, 0.0, 0.0], [2.746, 2.746, 0.0], [0.0, 0.0, 3.8835], [2.746, 2.746, 3.8835], [2.746, 0.0, 1.94175], [0.0, 2.746, 1.94175], [2.746, 0.0, 5.82525], [0.0, 2.746, 5.82525]]}, "structure_after_relaxing_A": {"symbols": ["O", "O", "O", "O", "O", "O", "O", "O", "O", "O", "O", "O", "Nb", "Nb", "Nb", "Nb", "Na", "Na", "Na", "Na"], "cell": [[5.492, 0.0, 0.0], [0.0, 5.492, 0.0], [0.0, 0.0, 7.778423]], "positions": [[1.157296, 1.586219, 7.504039], [3.903296, 1.159781, 0.274384], [1.588704, 4.332219, 7.504039], [4.334704, 3.905781, 0.274384], [0.378825, 0.0788, 1.944606], [2.367175, 2.8248, 1.944606], [1.157296, 1.586219, 4.163596], [3.903296, 1.159781, 3.614827], [1.588704, 4.332219, 4.163596], [4.334704, 3.905781, 3.614827], [5.113175, -0.0788, 5.833817], [3.124825, 2.6672, 5.833817], [0.0, 0.0, 0.0], [2.746, 2.746, 0.0], [0.0, 0.0, 3.889212], [2.746, 2.746, 3.889212], [2.76363, -0.13795, 1.944606], [-0.01763, 2.60805, 1.944606], [2.72837, 0.13795, 5.833817], [0.01763, 2.88395, 5.833817]]}}], "superlattice": {"thicknesses_A": {"Ba₀.₅Sr₀.₅Hf₀.₂₅Ti₀.₇₅O₃": 22.5, "NaNbO₃": 25.3}, "atoms_held": [1, 3, 6, 8, 11, 14, 17, 20, 23, 26, 29, 31, 34, 36, 39, 42, 45, 48, 51, 53, 56, 59, 63, 66, 70, 73, 76, 79, 82, 85, 89, 92, 95, 98, 102, 105, 108, 111, 115, 118], "structure_before_relaxing_A": {"symbols": ["O", "O", "O", "O", "O", "O", "O", "O", "O", "O", "O", "O", "O", "O", "O", "O", "O", "O", "O", "O", "O", "O", "O", "O", "O", "O", "O", "O", "O", "O", "O", "O", "O", "Hf", "Hf", "Hf", "Ti", "Ti", "Ti", "Ti", "Ti", "Ti", "Ti", "Ti", "Ba", "Ba", "Ba", "Sr", "Sr", "Sr", "Ba", "Ba", "Sr", "Sr", "Sr", "O", "O", "O", "O", "O", "O", "O", "O", "O", "O", "O", "O", "O", "O", "O", "O", "O", "O", "O", "O", "O", "O", "O", "O", "O", "O", "O", "O", "O", "O", "O", "O", "O", "O", "O", "O", "O", "O", "O", "Nb", "Nb", "Nb", "Nb", "Nb", "Nb", "Nb", "Nb", "Nb", "Nb", "Nb", "Nb", "Nb", "Na", "Na", "Na", "Na", "Na", "Na", "Na", "Na", "Na", "Na", "Na", "Na", "Na"], "cell": [[5.492, 0.0, 0.0], [0.0, 5.492, 0.0], [0.000407, 0.000415, 47.774124]], "positions": [[1.188604, 1.641661, 6.2e-05], [1.188752, 1.641812, 8.179789], [1.1889, 1.641963, 16.359516], [3.88491, 1.226826, 8.179773], [3.885058, 1.226977, 16.3595], [1.607645, 4.26574, 47.774078], [1.607386, 4.265476, 8.179681], [1.607534, 4.265627, 16.359408], [4.303544, 3.85049, 8.179665], [4.303692, 3.850641, 16.359392], [3.7e-05, 5.491956, 2.101988], [0.000185, 0.000107, 10.281715], [0.000333, 0.000258, 18.461442], [2.746045, 2.746118, 2.076066], [2.746193, 2.746269, 10.255793], [2.746341, 2.74642, 18.43552], [1.381833, 1.362466, 4.089837], [1.381981, 1.362617, 12.269564], [1.382129, 1.362768, 20.449291], [4.173198, 1.425136, 4.089864], [4.173346, 1.425287, 12.269591], [4.173494, 1.425438, 20.449318], [1.318949, 4.067015, 4.089863], [1.319097, 4.067166, 12.26959], [1.319245, 4.067317, 20.449317], [4.110315, 4.129685, 4.08989], [4.110463, 4.129836, 12.269617], [4.110611, 4.129987, 20.449344], [0.00011, 0.000195, 6.077739], [0.000258, 0.000346, 14.257466], [2.746103, 2.746033, 6.103661], [2.746251, 2.746184, 14.283388], [2.746399, 2.746335, 22.463115], [0.0, -0.0, 0.0], [0.000148, 0.000151, 8.179727], [0.000296, 0.000302, 16.359454], [2.746148, 2.746151, 8.179727], [2.746296, 2.746302, 16.359454], [7.4e-05, 7.6e-05, 4.089863], [0.000222, 0.000227, 12.26959], [0.00037, 0.000378, 20.449317], [2.746074, 2.746076, 4.089863], [2.746222, 2.746227, 12.26959], [2.74637, 2.746378, 20.449317], [2.746035, 6.6e-05, 2.103946], [2.746183, 0.000217, 10.283673], [2.746331, 0.000368, 18.4634], [8.3e-05, 2.746047, 2.114495], [0.000231, 2.746198, 10.294222], [0.000379, 2.746349, 18.473949], [2.746113, 8.5e-05, 6.075781], [2.746261, 0.000236, 14.255508], [6.4e-05, 2.746104, 6.065232], [0.000212, 2.746255, 14.244959], [0.00036, 2.746406, 22.424686], [1.157703, 1.586634, 24.164471], [1.157703, 1.586634, 31.942894], [1.157703, 1.586634, 39.721317], [3.903703, 1.160196, 24.713239], [3.903703, 1.160196, 32.491662], [3.903703, 1.160196, 40.270085], [3.903296, 1.159781, 0.274384], [1.589111, 4.332634, 24.164471], [1.589111, 4.332634, 31.942894], [1.589111, 4.332634, 39.721317], [4.335111, 3.906196, 24.713239], [4.335111, 3.906196, 32.491662], [4.335111, 3.906196, 40.270085], [4.334704, 3.905781, 0.274384], [0.379232, 0.079215, 26.383461], [0.379232, 0.079215, 34.161884], [0.379232, 0.079215, 41.940307], [2.367582, 2.825215, 26.383461], [2.367582, 2.825215, 34.161884], [2.367582, 2.825215, 41.940307], [1.157703, 1.586634, 28.602451], [1.157703, 1.586634, 36.380874], [1.157703, 1.586634, 44.159297], [3.903703, 1.160196, 28.053682], [3.903703, 1.160196, 35.832105], [3.903703, 1.160196, 43.610528], [1.589111, 4.332634, 28.602451], [1.589111, 4.332634, 36.380874], [1.589111, 4.332634, 44.159297], [4.335111, 3.906196, 28.053682], [4.335111, 3.906196, 35.832105], [4.335111, 3.906196, 43.610528], [5.113582, 5.413615, 22.494249], [5.113582, 5.413615, 30.272672], [5.113582, 5.413615, 38.051095], [5.113582, 5.413615, 45.829518], [3.125232, 2.667615, 30.272672], [3.125232, 2.667615, 38.051095], [3.125232, 2.667615, 45.829518], [0.000407, 0.000415, 24.438855], [0.000407, 0.000415, 32.217278], [0.000407, 0.000415, 39.995701], [2.746407, 2.746415, 24.438855], [2.746407, 2.746415, 32.217278], [2.746407, 2.746415, 39.995701], [2.746, 2.746, -0.0], [0.000407, 0.000415, 28.328067], [0.000407, 0.000415, 36.10649], [0.000407, 0.000415, 43.884913], [2.746407, 2.746415, 28.328067], [2.746407, 2.746415, 36.10649], [2.746407, 2.746415, 43.884913], [2.764037, 5.354465, 26.383461], [2.764037, 5.354465, 34.161884], [2.764037, 5.354465, 41.940307], [5.474777, 2.608465, 26.383461], [5.474777, 2.608465, 34.161884], [5.474777, 2.608465, 41.940307], [2.728777, 0.138365, 22.494249], [2.728777, 0.138365, 30.272672], [2.728777, 0.138365, 38.051095], [2.728777, 0.138365, 45.829518], [0.018037, 2.884365, 30.272672], [0.018037, 2.884365, 38.051095], [0.018037, 2.884365, 45.829518]]}, "structure_after_relaxing_A": {"symbols": ["O", "O", "O", "O", "O", "O", "O", "O", "O", "O", "O", "O", "O", "O", "O", "O", "O", "O", "O", "O", "O", "O", "O", "O", "O", "O", "O", "O", "O", "O", "O", "O", "O", "Hf", "Hf", "Hf", "Ti", "Ti", "Ti", "Ti", "Ti", "Ti", "Ti", "Ti", "Ba", "Ba", "Ba", "Sr", "Sr", "Sr", "Ba", "Ba", "Sr", "Sr", "Sr", "O", "O", "O", "O", "O", "O", "O", "O", "O", "O", "O", "O", "O", "O", "O", "O", "O", "O", "O", "O", "O", "O", "O", "O", "O", "O", "O", "O", "O", "O", "O", "O", "O", "O", "O", "O", "O", "O", "O", "Nb", "Nb", "Nb", "Nb", "Nb", "Nb", "Nb", "Nb", "Nb", "Nb", "Nb", "Nb", "Nb", "Na", "Na", "Na", "Na", "Na", "Na", "Na", "Na", "Na", "Na", "Na", "Na", "Na"], "cell": [[5.492, 0.0, 0.0], [0.0, 5.492, 0.0], [0.000407, 0.000415, 47.774124]], "positions": [[1.113133, 1.736983, 0.031038], [1.188752, 1.641812, 8.179789], [1.18676, 1.644135, 16.342498], [3.88491, 1.226826, 8.179773], [3.883122, 1.23157, 16.377603], [1.722799, 4.415898, 47.658603], [1.607386, 4.265476, 8.179681], [1.610826, 4.266435, 16.344534], [4.303544, 3.85049, 8.179665], [4.298043, 3.848603, 16.362091], [0.060657, 5.521706, 2.146241], [0.000185, 0.000107, 10.281715], [0.030189, -0.024195, 18.462463], [2.65361, 2.75174, 2.12695], [2.746193, 2.746269, 10.255793], [2.693102, 2.75407, 18.455044], [1.376924, 1.366742, 4.164523], [1.381981, 1.362617, 12.269564], [1.394051, 1.344132, 20.507839], [4.160739, 1.422811, 4.106492], [4.173346, 1.425287, 12.269591], [4.192841, 1.434182, 20.366776], [1.316226, 4.068219, 4.152023], [1.319097, 4.067166, 12.26959], [1.332171, 4.068193, 20.531396], [4.1134, 4.120759, 4.105223], [4.110463, 4.129836, 12.269617], [4.111714, 4.119721, 20.434786], [-0.013277, 0.000689, 6.097664], [0.000258, 0.000346, 14.257466], [2.759245, 2.747973, 6.131864], [2.746251, 2.746184, 14.283388], [2.877509, 2.650419, 22.464246], [0.008861, 0.004853, -0.008952], [0.000148, 0.000151, 8.179727], [-0.000389, -0.001455, 16.379123], [2.746148, 2.746151, 8.179727], [2.738505, 2.746952, 16.311718], [0.009267, -0.013628, 4.106857], [0.000222, 0.000227, 12.26959], [0.003696, 0.021069, 20.486915], [2.740238, 2.733581, 4.134042], [2.746222, 2.746227, 12.26959], [2.762175, 2.755913, 20.391707], [2.759075, -0.013747, 2.166855], [2.746183, 0.000217, 10.283673], [2.748597, 0.00083, 18.49397], [0.00707, 2.716622, 2.227693], [0.000231, 2.746198, 10.294222], [0.001947, 2.752063, 18.474953], [2.747427, -0.003145, 6.096674], [2.746261, 0.000236, 14.255508], [-0.004338, 2.741626, 6.093286], [0.000212, 2.746255, 14.244959], [0.010649, 2.753411, 22.285988], [1.06262, 1.685531, 24.324842], [1.157703, 1.586634, 31.942894], [1.14032, 1.586935, 39.696565], [3.861787, 1.130351, 24.63204], [3.903703, 1.160196, 32.491662], [3.868498, 1.123908, 40.257194], [3.828904, 1.158345, 0.120569], [1.642337, 4.405636, 24.163162], [1.589111, 4.332634, 31.942894], [1.598319, 4.327679, 39.712342], [4.390465, 3.864061, 24.517298], [4.335111, 3.906196, 32.491662], [4.353708, 3.870445, 40.267179], [4.385054, 3.820807, 0.285237], [0.314242, -0.016384, 26.371324], [0.379232, 0.079215, 34.161884], [0.370957, 0.115274, 41.91202], [2.463096, 2.884623, 26.372517], [2.367582, 2.825215, 34.161884], [2.360342, 2.821979, 41.918392], [1.139305, 1.585687, 28.539599], [1.157703, 1.586634, 36.380874], [1.111119, 1.654814, 44.113858], [3.868173, 1.098729, 28.052469], [3.903703, 1.160196, 35.832105], [3.875208, 1.164732, 43.6223], [1.62917, 4.338717, 28.606347], [1.589111, 4.332634, 36.380874], [1.656901, 4.404658, 44.068791], [4.403886, 3.835016, 28.111825], [4.335111, 3.906196, 35.832105], [4.364931, 3.896464, 43.592871], [5.307948, 5.542718, 22.449459], [5.124735, 5.412744, 30.271502], [5.113582, 5.413615, 38.051095], [5.195494, 5.428529, 45.766371], [3.110827, 2.633949, 30.275211], [3.125232, 2.667615, 38.051095], [3.025331, 2.740109, 45.818356], [0.077608, -0.058642, 24.413592], [0.000407, 0.000415, 32.217278], [-0.022601, 0.112812, 39.986413], [2.7729, 2.65716, 24.392945], [2.746407, 2.746415, 32.217278], [2.771075, 2.852841, 39.968737], [2.771787, 2.763257, -0.041964], [-0.037316, 0.108944, 28.330461], [0.000407, 0.000415, 36.10649], [0.033925, -0.127647, 43.859629], [2.779316, 2.868408, 28.31928], [2.746407, 2.746415, 36.10649], [2.698278, 2.631167, 43.824448], [2.733564, 5.382816, 26.347234], [2.764037, 5.354465, 34.161884], [2.754339, 5.344258, 41.94212], [5.537235, 2.687469, 26.359049], [5.474777, 2.608465, 34.161884], [5.474468, 2.588094, 41.939886], [2.803581, -0.013872, 22.234321], [2.716317, 0.19091, 30.273134], [2.728777, 0.138365, 38.051095], [2.817303, 0.022236, 45.794544], [0.031733, 2.926113, 30.258025], [0.018037, 2.884365, 38.051095], [-0.05105, 2.762542, 45.844557]]}}, "run_times": ["r²SCAN relaxation of a strained layer in the DFT code, 4 runs (20 atoms): 21 to 83 s each on 16 vCPUs (AMD EPYC, Intel Xeon).", "r²SCAN bands and permittivity of a strained layer in the DFT code, 2 runs (20 atoms): 62 to 197 s each on 16 vCPUs (AMD EPYC, Intel Xeon).", "r²SCAN, HSE06, dielectric-dependent hybrid and spin–orbit levels of a strained layer in the DFT code, 2 runs (20 atoms): 107 to 236 s each on 16 vCPUs (AMD EPYC, Intel Xeon).", "r²SCAN relaxation of the superlattice (120 atoms): 246 s on 16 vCPUs (Intel Xeon)."]}